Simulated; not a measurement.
{"formula": "UAu2Si2", "space_group": "P4/nmm", "property": "electric field gradients and quadrupole couplings", "method": {"name": "r²SCAN", "program": "dft", "known_error": "These runs use the DFT code's usual PAW data, as the ground state did."}, "notes": ["The gradients are for atoms at rest. Vzz is the tensor's principal value of largest size. A coupling is the size of eQVzz/h, for the isotope's tabulated quadrupole moment Q (Stone, IAEA, INDC(NDS)-0833, 2021). A site's number counts its element's sites in the structure's order.", "Spin–orbit coupling is left out, which can move the gradients at and beside U and Au. In our tests it moved some heavy elements' by next to nothing, and Bi's in Bi₂Se₃ by over half.", "The gradients are those of the magnetic state, whose order, uneven filling of the orbitals or slight distortion can give a site a gradient or an asymmetry that the structure's symmetry forbids. Where it makes a site's atoms differ, the largest is given. An NQR line leaves out the hyperfine field of that order, which would split it.", "The remaining notes are on the crystal's structure and ground state.", "A partly filled 5f shell has several states in r²SCAN, and a calculation can end in one that is up to 0.1 eV per atom above the lowest, with another gap and another ranking of the magnetic orders. In our tests, r²SCAN's volumes for metals with moments on uranium ran from 4% too small to 7% too large.", "DFT can miss strong correlation in the 5f bands of uranium, so the real states at the Fermi level may be quite different.", "r²SCAN can give a metal moments that are too large, or that the real one lacks, and can choose the wrong order."], "caution": "Some of these results are doubtful; see the notes after them.", "structure": {"origin_choice": 2, "cell": {"a": 4.429, "c": 9.698}, "sites": [["U", "2c", 0.25, 0.25, 0.2566], ["Au", "2a", 0.75, 0.25, 0], ["Au", "2c", 0.25, 0.25, 0.6195], ["Si", "2b", 0.75, 0.25, 0.5], ["Si", "2c", 0.25, 0.25, 0.8689]], "relaxed_in": "r²SCAN", "starting_structure": "a calculated one from the Materials Project"}, "values": {"sites": {"U": {"Vzz_1e21_V_per_m2": null}, "Au1": {"Vzz_1e21_V_per_m2": -16.5, "asymmetry": 0.01, "Vzz_axis": "along c", "isotope": "197Au", "quadrupole_coupling_size_MHz": 218, "highest_NQR_line_MHz": 109}, "Au2": {"Vzz_1e21_V_per_m2": -4.61, "asymmetry": 0.08, "Vzz_axis": "along c (towards a neighbouring Si)", "isotope": "197Au", "quadrupole_coupling_size_MHz": 61.0, "highest_NQR_line_MHz": 30.5}, "Si1": {"Vzz_1e21_V_per_m2": -3.36, "asymmetry": 0.01}, "Si2": {"Vzz_1e21_V_per_m2": -0.16, "asymmetry": 0.29}}}, "ground_state": {"method": "r²SCAN", "program": "dft", "energy_above_hull_meV_per_atom": null, "magnetic_order": "antiferromagnetic", "kind_of_order_is_decided_in_this_method": false}, "notes_on_the_results": {"notes": ["In 10²¹ V/m², Vzz comes out as −2.08 (asymmetry 0.02) at U. That isn't given as a value, since the f shell may be partly filled, and this calculation can't be relied on for which of its orbitals are filled.", "At Au2, a coarser mesh of k-points changes the gradient by 8%.", "By Löwdin's projections in the DFT code, Au1's d orbitals hold 9.53 electrons, and dxy + dx²−y² − (dxz + dyz)/2 − dz² is +0.02, with z along the axis of Vzz; Au2's d orbitals hold 9.43 electrons, and dxy + dx²−y² − (dxz + dyz)/2 − dz² is +0.01, with z along the axis of Vzz. These counts move charge from anions to cations, so they compare only between sites with like neighbours, and to about 0.03 electron. A positive imbalance makes Vzz more positive, but uneven p orbitals, which aren't counted, often outweigh it.", "The gradient at Au1 and Au2 is less sure than the known error says. Those of linear gold(I) were 11 to 38% too small, and those of square-planar gold(III) up to 1.9 mm/s off, most of all where the measured one is near zero.", "At Si1 and Si2, a coarser mesh of k-points may change the gradient by up to a quarter, or by 0.04 × 10²¹ V/m² where it is small.", "The remaining notes are on the crystal's structure and ground state.", "The ground state's moments on uranium are the spins alone, without the orbital moments that spin–orbit coupling brings. The real moments on uranium, and their order, may be quite different, and in many such metals they vanish.", "We don't give the energy above the hull, which is in doubt."]}, "run_times": {"this_property": ["r²SCAN single point with electric field gradients (20 atoms, 490 k-points, spin-polarised): 3.8 min on 16 vCPUs (Intel Xeon).", "r²SCAN single point with electric field gradients on a coarser k-mesh as a check (20 atoms, 240 k-points, spin-polarised): 2.5 min on 16 vCPUs (Intel Xeon).", "r²SCAN single point (20 atoms, 240 k-points, spin-polarised): 1.8 min on 16 vCPUs (AMD EPYC).", "Together these used 2.2 vCPU-hours."]}}